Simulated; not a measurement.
{"formula": "MoC", "space_group": "P-6m2", "property": "thermal expansion", "method": {"name": "the quasi-harmonic approximation to first order (Grüneisen's relation), by finite displacements in r²SCAN", "program": "The DFT code for the forces and stresses, with our own scripts for the phonons and their sums", "known_error": "In our test of r²SCAN on 24 metals, mostly elements, the mean coefficient near 300 K was typically 10% from the measured one, and nine in ten were within 27%, while along an axis r²SCAN and PBEsol differed by up to 7 × 10⁻⁶/K in seven metals, and by 17 in a layered one."}, "notes": ["The phonons are frozen waves at 6 special wavevectors, in supercells of up to 12 atoms, with the crystal pulled and pushed by up to 0.8%.", "The modes and the stiffness are kept as at 0 K, so above 300 K a real crystal's coefficient usually rises further than these do.", "The full quasi-harmonic approximation, which lets the crystal soften as it swells and here, as a simplification, takes each frequency as a straight line in the strain, is no surer than the first order.", "In our test, a finer set of wavevectors typically moved the Grüneisen parameter of a group of modes by under 0.1, but by up to 0.4, and its mean frequency by up to 6%.", "The listed modes are at the volume of 0 K, and their Grüneisen parameters are for pressure from all sides. A single mode's is less sure than a group's, above all at a low frequency.", "In a metal the axes are much less sure than their mean.", "Left out are defects, melting and other changes of phase, and any anharmonicity beyond the modes' shift with strain.", "A mean coefficient is over the directions, and at one temperature unless a range is named. The bulk moduli are Reuss's bound. Those at 0 and 300 K are the static lattice's at those temperatures' volumes, so they have only the softening that comes from swelling. The modes are grouped by frequency, and their Grüneisen parameters are weighted by heat capacity. Those, the thermal pressures and any compliances are at the volume of 0 K with zero-point motion, and the mean coefficient is the thermal pressure over three times the modulus there.", "Wavevectors q are in the reciprocal axes of the conventional cell."], "values": {"mean_linear_expansion_at_300_K_1e-6_per_K": 4.0, "expansion_by_axis_at_300_K_1e-6_per_K": {"a": 4.2, "b": 4.2, "c": 3.7}, "thermal_pressure_by_axis_at_300_K_MPa_per_K": {"a": 4.1, "b": 4.1, "c": 4.6}, "compliances_at_0_K_per_TPa": {"S11 + S12": 1.27, "S13": -0.23, "S33": 1.23}, "mean_linear_expansion_by_temperature_1e-6_per_K": {"100 K": 1.0, "200 K": 2.8, "300 K": 4.0, "400 K": 4.7, "500 K": 5.1, "700 K": 5.5, "1000 K": 5.7, "1300 K": 5.8}, "mean_linear_expansion_from_300_to_1000_K_1e-6_per_K": 5.3, "fully_quasi_harmonic_expansion_at_300_K_1e-6_per_K": 4.1, "mean_gruneisen_parameter_at_300_K": 1.52, "mean_frequency_by_half_of_the_modes_cm-1": {"lower": 263, "upper": 601}, "gruneisen_parameter_by_half_of_the_modes": {"lower": 1.4, "upper": 1.7}, "part_of_mean_expansion_by_half_of_the_modes_1e-6_per_K": {"lower": 2.3, "upper": 1.7}, "thermal_pressure_at_300_K_MPa_per_K": 4.3, "zero_point_swelling_percent_of_volume": 0.57, "volume_at_300_K_Å3_per_atom": 10.42, "density_at_300_K_g_per_cm3": 8.61, "static_bulk_modulus_GPa": 360, "bulk_modulus_at_0_K_GPa": 353, "bulk_modulus_at_300_K_GPa": 351, "heat_capacity_at_constant_pressure_at_300_K_J_per_K_mol_atoms": 17.6, "specific_heat_at_300_K_J_per_g_K": 0.327, "electrons_part_of_heat_capacity_J_per_K_mol_atoms": 0.1, "calculated_wavevectors": [{"at": "q = (0, 0, 1/6)", "percent_of_zone": 7.4, "modes_as_cm-1_and_gruneisen_parameter": [[106, 1.4], [106, 1.4], [191, 1.26], [574, 1.69], [574, 1.69], [622, 2.04]]}, {"at": "q = (1/3, 0, 1/6)", "percent_of_zone": 44.4, "modes_as_cm-1_and_gruneisen_parameter": [[210, 1.18], [240, 1.21], [302, 1.78], [571, 1.66], [581, 2.01], [647, 1.51]]}, {"at": "q = (1/3, 1/3, 1/6)", "percent_of_zone": 14.8, "modes_as_cm-1_and_gruneisen_parameter": [[278, 1.41], [289, 1.52], [304, 1.54], [588, 2.01], [596, 1.56], [620, 1.5]]}, {"at": "A", "percent_of_zone": 3.7, "modes_as_cm-1_and_gruneisen_parameter": [[225, 1.5], [225, 1.5], [377, 1.4], [493, 2.05], [493, 2.05], [717, 1.56]]}, {"at": "q = (1/3, 0, 1/2)", "percent_of_zone": 22.2, "modes_as_cm-1_and_gruneisen_parameter": [[267, 1.48], [286, 1.52], [340, 1.15], [571, 1.64], [598, 1.67], [656, 1.75]]}, {"at": "H", "percent_of_zone": 7.4, "modes_as_cm-1_and_gruneisen_parameter": [[285, 1.3], [289, 1.89], [331, 1.02], [593, 1.94], [617, 1.61], [645, 1.48]]}]}, "measured": ["Measured: density 8.774 g/cm³ (WC type, 298 K, theoretical, from lattice constants).", "Measured: density 8.7 g/cm³ (γ, hexagonal).", "Measured on MoC (phase not stated): heat capacity 30.9 J/(mol K) (298.15 K).", "Measured on MoC (phase not stated): linear thermal expansion coefficient 5.67 10⁻⁶/K (298 to 1273 K).", "Measured on MoC (hexagonal): linear thermal expansion coefficient 5.76 10⁻⁶/K.", "Measured on MoC (phase not stated): linear thermal expansion coefficient 5.95 10⁻⁶/K (273 to 1073 K)."], "structure": {"cell": {"a": 2.911, "c": 2.817}, "sites": [["Mo", "1a", 0, 0, 0], ["C", "1d", "1/3", "2/3", 0.5]], "relaxed_in": "r²SCAN", "starting_structure": "a calculated one from the Materials Project"}, "ground_state": {"method": "r²SCAN", "program": "dft", "energy_above_hull_meV_per_atom": 0, "magnetic_order": "none"}, "notes_on_the_results": {"notes": ["The wavevectors were chosen by the learned potentials PET-OMAD and PET-MAD, which give 4.8 and 2.8 × 10⁻⁶/K for the mean coefficient at 300 K, on structures that the potentials relaxed and DFT didn't. In our tests such a set typically missed a denser one's mean coefficient by 1%, and one time in ten by 4%, and an axis by three times as much.", "No mode at these wavevectors has a negative Grüneisen parameter.", "In DFT the crystal has no imaginary mode at the wavevectors that were calculated for these numbers, near the volume that zero-point motion gives it. The electrons are smeared by 0.25 eV, which can hide an instability that comes from states near the Fermi level. The crystal is stable throughout the zone in the learned potentials PET-OMAD, PET-MAD and PET-OMat, on structures that the potentials relaxed and DFT didn't.", "A separate calculation of its harmonic spectrum, by frozen waves, found no imaginary mode at its own wavevectors."]}, "run_times": {"this_property": ["The learned potential PET-OMAD, relaxation, and quasi-harmonic phonons in supercells (2-atom unit cell): 27 s on 4 vCPUs (AMD EPYC).", "The learned potential PET-MAD, relaxation, and quasi-harmonic phonons in supercells (2-atom unit cell): 47 s on 4 vCPUs (AMD EPYC).", "The learned potential PET-OMat, relaxation, and quasi-harmonic phonons in supercells (2-atom unit cell): 34 s on 4 vCPUs (AMD EPYC).", "r²SCAN single point, 14 runs: from 8 s (4 atoms, 660 k-points) to 15 s (2 atoms, 12,696 k-points) on 4 vCPUs, summing to 2.6 min.", "r²SCAN single point, 36 runs (12 atoms): from 6 s to 15 s (both of those: 240 k-points) on 16 vCPUs, summing to 5.6 min.", "Together these used 1.8 vCPU-hours."]}}